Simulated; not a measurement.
{"formula": "AgGa2Al5", "space_group": "I4/mmm", "property": "relaxed structure and formation energy", "method": {"name": "r²SCAN", "program": "dft", "known_error": "On alloys and other crystals with few anions or none in our tests, it missed measured formation enthalpies by 0.05 eV per atom and volumes by 1.5% on average. Its competing phases and elements may have used any of our builds. Put on one zero, their energies agreed within 0.13 meV per atom in nine of ten, but about one magnetic run in fifty ended in another state."}, "notes": ["The hull is built from a list of measured and predicted phases of these elements, in the same method. Most of those were relaxed by a learned potential and then loosely by DFT, which in a few left the potential's cell as it was.", "In our tests the cohesive energies of 22 transition metals missed by 0.4 eV per atom on average, and a compound carries its elements' errors in proportion.", "The states at the Fermi level are averaged over about 0.1 eV.", "A label such as Al1 counts that element's sites, in the structure's order.", "The formation energy is relative to fcc Ag, α-Ga and fcc Al.", "Our list of phases has no other structure of this formula, so none was compared."], "structure": {"cell": {"a": 5.713, "c": 8.007}, "sites": [["Ag", "2a", 0, 0, 0], ["Ga", "4c", 0, 0.5, 0], ["Al", "2b", 0, 0, 0.5], ["Al", "8f", 0.25, 0.25, 0.25]], "relaxed_in": "r²SCAN", "before_relaxation": {"source": "a calculated one from the Alexandria database", "space_group": "C2/m", "cell": {"a": 8.086, "b": 8.175, "c": 5.666, "beta": 133.18}, "sites": [["Ag", "2a", 0, 0, 0], ["Ga", "4e", 0.25, 0.25, 0], ["Al", "2b", 0, 0.5, 0], ["Al", "2c", 0, 0, 0.5], ["Al", "2d", 0, 0.5, 0.5], ["Al", "4f", 0.25, 0.25, 0.5]]}}, "values": {"formation_energy_eV_per_atom": 0.072, "energy_above_hull_meV_per_atom": 82, "cohesive_energy_eV_per_atom": 3.24, "band_gap_eV": 0.0, "states_at_fermi_level_per_eV_per_atom": 0.3, "unenhanced_sommerfeld_coefficient_mJ_per_K2_per_mol_of_atoms": 0.7, "density_g_per_cm3": 4.86, "volume_Å3_per_atom": 16.33, "magnetic_order": "none", "dimensions_of_bonding": 3, "is_polar": false, "nearest_neighbours_Å": {"Ag–Al": 2.84, "Al–Al": 2.84, "Ga–Al": 2.84}, "neighbours": {"Ag": "8 Al at 2.84 Å and 4 Ga at 2.86 Å [cuboctahedron]", "Ga": "10 Al (8 at 2.84 and 2 at 2.86 Å) and 2 Ag at 2.86 Å [cuboctahedron]", "Al1": "8 Al at 2.84 Å and 4 Ga at 2.86 Å [cuboctahedron]", "Al2": "2 Ag at 2.84 Å, 4 Ga at 2.84 Å and 6 Al (2 at 2.84 and 4 at 2.86 Å) [cuboctahedron]"}, "lowest_mixture_of_other_formulas": [{"formula": "Al", "share_of_atoms": 0.5}, {"formula": "AgAl", "space_group": "Pmmn", "share_of_atoms": 0.25, "formation_energy_eV_per_atom": -0.043, "structure_is_from": "Alexandria"}, {"formula": "Ga", "share_of_atoms": 0.25}], "energy_above_that_mixture_meV_per_atom": 82}, "notes_on_the_results": {"notes": ["DFT reaches this structure both by itself and after a learned potential has taken the relaxation's first steps. No distortion of lower symmetry was looked for, except any that an order of spins or orbitals brings, so the crystal may be unstable against one.", "The crystal's relaxation began in space group C2/m with 8 atoms in the primitive cell, and ended within 0.03 Å of the higher symmetry of space group I4/mmm.", "No moments survive from a start with parallel spins."]}, "run_times": {"relaxation_and_ground_state": ["The learned potential PET-MAD, first guess at the structure, which DFT may not use (8 atoms): 17 s on 4 vCPUs (AMD EPYC).", "r²SCAN single point, 4 runs (8 atoms): from 7 s (6×6×6 k-mesh, light settings) to 12 s (6×6×6 k-mesh, spin-polarised, light settings) on 4 vCPUs (AMD EPYC), summing to 38 s.", "r²SCAN relaxation, 2 runs (8 atoms): 10 s (300 k-points, 8 steps) and 12 s (9×9×9 k-mesh, 7 steps) on 16 vCPUs (AMD EPYC).", "r²SCAN relaxation (8 atoms, 5×5×5 k-mesh, 7 steps): 14 s on 4 vCPUs (AMD EPYC).", "r²SCAN single point with band energies (8 atoms, 7×7×7 k-mesh, bands at 424 k-points): 8 s on 16 vCPUs (AMD EPYC).", "Together these used 13 vCPU-minutes."]}}